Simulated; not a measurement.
{"formula": "Zn2(HPO3)2·5H2O", "space_group": "P-1", "property": "Bader charges", "method": {"name": "r²SCAN, with Bader's analysis of the density", "program": "our DFT code", "known_error": "In our tests on over 100 crystals, our DFT code's and VASP's mean charges of an element differed by 0.01 e in the median, and by about 0.3 e at most, in perchlorates, where our DFT code's match a calculation with all the electrons."}, "notes": ["Sites are numbered by element in the order of the structure's list, and are given only where an element's atoms differ by 0.05 e or more.", "A Bader charge is not an oxidation state: in a salt it's usually smaller, and in an alloy it also counts how the atoms share the space.", "Our own script averages the atoms' charges, and gives any maximum of the density on a bond between two like atoms of a non-metal or metalloid to those atoms.", "The remaining notes are on the crystal's structure and ground state.", "The gap in r²SCAN is typically 20 to 30% too narrow, by our tests."], "structure": {"cell": {"a": 7.474, "b": 7.585, "c": 9.42, "alpha": 88.95, "beta": 89.93, "gamma": 85.75}, "sites": [["Zn", "1a", 0, 0, 0], ["Zn", "1h", 0.5, 0.5, 0.5], ["Zn", "2i", -0.0023, 0.4998, 0.2496], ["H", "2i", 0.0393, 0.0843, 0.2595], ["H", "2i", 0.0301, 0.879, 0.2728], ["H", "2i", 0.2316, 0.1124, 0.4813], ["H", "2i", 0.2397, 0.2333, 0.9475], ["H", "2i", 0.2443, 0.7376, 0.6046], ["H", "2i", 0.3399, 0.0556, 0.9004], ["H", "2i", 0.4036, 0.6623, 0.978], ["H", "2i", 0.4052, 0.398, 0.7613], ["H", "2i", 0.3877, 0.0493, 0.1619], ["H", "2i", 0.387, 0.6015, 0.2489], ["H", "2i", 0.425, 0.8116, 0.658], ["H", "2i", 0.468, 0.9044, 0.2663], ["P", "2i", 0.1375, 0.2794, 0.4864], ["P", "2i", 0.2287, 0.6061, 0.9872], ["O", "2i", 0.0053, 0.7187, 0.6333], ["O", "2i", 0.0535, 0.2892, 0.6344], ["O", "2i", 0.0779, 0.9731, 0.2139], ["O", "2i", 0.094, 0.7562, 0.9479], ["O", "2i", 0.2184, 0.4587, 0.8767], ["O", "2i", 0.2137, 0.5341, 0.1395], ["O", "2i", 0.2586, 0.1076, 0.9733], ["O", "2i", 0.2601, 0.424, 0.4538], ["O", "2i", 0.3741, 0.7319, 0.5915], ["O", "2i", 0.4917, 0.0175, 0.2218], ["O", "2i", 0.4921, 0.6436, 0.2971]], "relaxed_in": "r²SCAN", "starting_structure": "a measured one from the Crystallography Open Database"}, "values": {"mean_charges_e": {"Zn": 1.44, "H": 0.43, "P": 3.67, "O": -1.4}, "charges_of_unlike_sites_e": {"Zn1": 1.46, "Zn2": 1.47, "Zn3": 1.41, "H1": 0.63, "H2": 0.64, "H3": -0.58, "H4": 0.63, "H5": 0.64, "H6": 0.63, "H7": -0.59, "H8": 0.63, "H9": 0.63, "H10": 0.64, "H11": 0.64, "H12": 0.62, "O1": -1.5, "O2": -1.52, "O3": -1.26, "O4": -1.53, "O5": -1.51, "O6": -1.51, "O7": -1.26, "O8": -1.53, "O9": -1.26, "O10": -1.24, "O11": -1.25}, "mean_basin_volumes_Å3": {"Zn": 9.5, "H": 3.5, "P": 3.8, "O": 17.4}}, "ground_state": {"method": "r²SCAN", "program": "our DFT code", "energy_above_hull_meV_per_atom": 10, "magnetic_order": "none"}, "notes_on_the_results": {"notes": ["The basins leave out 2% of the cell, where the density is under 0.001 electrons per bohr³."]}, "run_times": {"this_property": ["Our DFT code, r²SCAN single point with Bader charges (54 atoms, 72 k-points): 34 s on 16 vCPUs (AMD EPYC)."]}}